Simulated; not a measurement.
{"formula": "Tl2MnGeF6", "space_group": "Fm-3m", "property": "magnetic ground state among collinear orders", "method": {"name": "r²SCAN+U (U = 1.7 eV on Mn)", "program": "dft", "known_error": "On oxides and halides with a U in our tests, it told rightly whether a magnet has a net moment or is an antiferromagnet in 158 of 184, missed measured ordered moments by 0.3 μB on average, and gave an order to 10 of 11 that really have none. Its competing phases and elements may have used any of our builds. Put on one zero, their energies agreed within 0.13 meV per atom in nine of ten, but about one magnetic run in fifty ended in another state."}, "notes": ["The moments are spins alone, and a site's is that within a sphere whose radius is about 0.4 of its atom's shortest bond.", "The values with spin–orbit coupling rest on a further run, with no atom moved and the spins started along c. All the others leave it out.", "In our tests on five chlorides and bromides, the gap in r²SCAN with a U was up to 1.5 eV too narrow. We have tested no fluoride, whose gap may be several eV too narrow.", "With spin–orbit coupling a gap in r²SCAN+U is usually too narrow, so it needn't be nearer the real one than the gap without."], "caution": "Some of these results are doubtful; see the notes after them.", "values": {"magnetic_order": "antiferromagnetic", "kind_of_order_is_decided_in_this_method": true, "net_moment_μB_per_formula_unit": 0.0, "site_moments_μB": {"Mn": [4.24, -4.24]}, "with_spin_orbit": {"sizes_of_spin_moments_μB": {"Mn": 4.24}}, "without_it_on_the_same_k_points": {"sizes_of_spin_moments_μB": {"Mn": 4.24}}, "list_of_orders": [{"order": "the ground state's order (spins opposed in half of the Mn–Mn pairs at 6.13 Å)", "energy_meV_per_magnetic_atom": -2.6}, {"order": "spins opposed in 2/3 of the Mn–Mn pairs at 6.13 Å", "energy_meV_per_magnetic_atom": -0.5}, {"order": "parallel spins", "energy_meV_per_magnetic_atom": 0}]}, "structure": {"cell": {"a": 8.67}, "sites": [["Tl", "8c", 0.25, 0.25, 0.25], ["Mn", "4a", 0, 0, 0], ["Ge", "4b", 0.5, 0.5, 0.5], ["F", "24e", 0.2434, 0, 0]], "relaxed_in": "r²SCAN+U (U = 1.7 eV on Mn)", "starting_structure": "a calculated one from the Open Quantum Materials Database"}, "ground_state": {"method": "r²SCAN+U", "program": "dft", "energy_above_hull_meV_per_atom": 139}, "notes_on_the_results": {"notes": ["By their coarse meshes of k-points, the list's energies can be several meV off.", "Spins are opposed in half of the Mn–Mn pairs at 6.13 Å and in all at 8.67 Å. The spins form alternating (111) layers, 5.0 Å apart. With its spins parallel, the net moment is 5.00 μB per formula unit, which counts the spin outside the spheres too.", "This is the lowest state found from three collinear starts. The list's distances and energies, per Mn, are from rougher runs with fewer k-points, on the structure relaxed from parallel spins. With the full k-points, and relaxed only where that promised a gain, this state lies 2.7 meV per Mn below parallel spins. Relaxing this order promised next to no gain, so its structure is the one to which the parallel start relaxed."]}}